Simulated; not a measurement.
{"material": "amorphous SiO₂/largely crystalline HfO₂ with an oxide layer of 50% Na and 50% Zr", "family": "dipole layers between amorphous silica and largely crystalline hafnia", "design": {"dopant": "Zr", "codopant": "Na", "share": 50}, "added_cations_1e14_per_cm2": {"Na": 3.63, "Zr": 3.63}, "method": "Learned potentials made this structure. NEP89 quenched the two films, and PET-MAD relaxed them, and then, with every mass set to 25 u, melted the middle of the stack at 5000 K, held it at 3200 K for 4.5 ps, cooled it to 1400 K in 9 ps and then to 100 K, and relaxed it. r²SCAN at 500 eV (PAW, Γ point, dipole correction) then relaxed it for up to 12 steps, towards 0.12 eV/Å. Atoms tagged 0 stayed where the potentials put them, and those tagged 2 moved as one body. The undoped stacks' and crystalline oxides' values were calculated beforehand in the DFT code, with the same PAW files. A threshold shift is the vacuum step of a blank, which is the same stack with a layer of HfO₂, less this stack's.", "check_against_measurements": "This method missed its check: for six elements, differences between mean shifts were 0.32 V off, where 0.25 was allowed and predicting no change gives 0.44. That supports a large change's direction, and not its size. The other quantities are unchecked. No measured shift was compared for Na. No measured shift was compared for Zr.", "limits": "There is no silicon channel, gate metal or fixed charge, and the layer was put at the interface by hand. The potentials have no explicit long-range electrostatics. PET-MAD's energies favour large dipoles more than r²SCAN's do, so it probably exaggerates differences between layers. The slab's free faces can set its gap. The melt's height is fixed by an assumed volume for each oxide, which the added thickness mostly repeats.", "note": "This is one small glass. Its step scatters from glass to glass by 0.6 to 1.2 V, depending on the layer, so only the mean of many is a prediction. A state's shares are as the DFT code divides it among the atoms, and another division would give other shares.", "zero_of_the_shifts": "The blank only adds HfO₂ to HfO₂, which should shift nothing, yet its vacuum step lies 0.26 ± 0.05 V from that of the stack with no layer, for an unknown cause. So the zero of these shifts is unsure by about that much, and those from the blank were mostly more negative than the measured ones.", "threshold_shift_of_all_cells_V": {"mean": -0.966, "standard_error": 0.083, "cells": 127, "mean_from_the_stack_with_no_layer": -0.701}, "r2SCAN": {"vacuum_step_hafnia_less_silica_eV": 0.595, "slab_gap_eV": 3.561, "highest_filled_state_shares": {"O": 0.95, "Si": 0.0, "Hf": 0.04, "Zr": 0.0, "Na": 0.0}, "lowest_empty_state_shares": {"O": 0.7, "Si": 0.23, "Hf": 0.01, "Zr": 0.01, "Na": 0.05}, "threshold_shift_V": -2.056, "largest_force_left_eV_per_angstrom": 0.102, "dopants": {"Na": {"effective_coordination_number": 4.16, "oxygen_bond_angstrom": 2.424, "share_of_its_oxygens_on_Si": 0.47, "share_of_its_oxygens_on_Hf": 0.6}, "Zr": {"effective_coordination_number": 5.25, "oxygen_bond_angstrom": 2.074, "share_of_its_oxygens_on_Si": 0.53, "share_of_its_oxygens_on_Hf": 0.33}}, "Si_O_Si_bridges": 40, "oxygens_on_one_Si": 16, "O_O_bonds": 0}, "structure_from_the_learned_potentials": {"cell_angstrom": [10.5, 10.5, 29.0], "elements": "O Si O O O O O O O O O O O Si Si Si O O Si Si O O O O Si Si O Si Si O Si O Si O O O O Si O Si Si O O O Si O O O O O Si O O O O O O O Si O Si O Si O O Si Si Si Si O O O Hf O O Hf Hf O O O O O O O O O O O O Hf O O O Hf O Hf O O O O O O Hf O Hf O O Hf Hf Hf O O Hf O O O Hf Hf O O O O Hf O Hf Hf O Hf O Hf O Hf O O Hf Hf O O O Hf O O O Hf Zr O O Na Zr O O O O O Zr Na Zr O O Na Na O", "tags": "011001110001000011001101111100011001001110000010100101100001111000110011111211222221112122211112112122211122112122221122112121221122211222111212111111111111111111", "positions_angstrom": [[9.02, 7.674, 6.218], [9.936, 6.414, 10.933], [3.392, 7.929, 10.701], [6.569, 7.898, 8.828], [5.704, 0.952, 7.869], [0.354, 8.057, 16.022], [3.766, 5.331, 12.156], [2.374, 1.399, 10.327], [7.184, 9.766, 6.28], [5.627, 4.313, 5.652], [6.888, 3.154, 7.536], [1.512, 1.691, 12.952], [9.786, 10.264, 6.177], [10.114, 6.482, 6.556], [3.222, 9.884, 6.498], [6.782, 3.162, 5.908], [0.86, 7.138, 10.679], [4.57, 0.992, 16.822], [4.653, 4.762, 6.917], [9.652, 3.538, 6.192], [5.812, 6.067, 10.622], [9.837, 4.867, 10.302], [3.261, 10.345, 8.05], [5.62, 2.543, 9.935], [2.2, 9.723, 19.276], [2.023, 7.88, 9.861], [1.593, 9.457, 9.785], [1.05, 1.466, 14.58], [9.175, 4.836, 8.814], [6.327, 1.685, 5.418], [5.993, 0.391, 6.345], [7.736, 9.847, 10.509], [4.007, 9.004, 11.745], [0.166, 2.249, 6.051], [3.303, 5.57, 6.493], [6.712, 6.895, 16.4], [5.41, 5.811, 7.883], [2.508, 6.942, 6.91], [5.214, 9.816, 11.045], [5.592, 2.387, 11.555], [7.925, 8.569, 9.526], [2.224, 7.022, 8.502], [3.272, 8.268, 6.417], [9.987, 6.098, 8.148], [8.67, 9.215, 6.708], [1.891, 0.118, 5.876], [8.811, 7.486, 10.371], [4.352, 3.371, 7.754], [6.648, 1.236, 12.015], [10.084, 5.055, 5.745], [0.534, 0.724, 6.58], [5.781, 6.034, 13.493], [1.067, 7.062, 6.198], [2.911, 10.127, 12.206], [6.033, 3.834, 12.118], [8.748, 9.251, 8.33], [8.274, 3.358, 5.336], [9.363, 3.619, 7.775], [5.638, 2.512, 8.342], [4.105, 2.038, 12.131], [6.67, 10.12, 11.722], [4.044, 7.744, 15.418], [5.373, 5.339, 12.032], [4.597, 10.316, 5.778], [0.81, 0.624, 8.209], [6.348, 6.304, 9.083], [2.726, 1.213, 11.955], [5.899, 0.132, 16.519], [2.168, 0.381, 9.099], [7.698, 5.417, 9.078], [7.034, 9.125, 12.9], [10.055, 9.289, 13.299], [0.484, 2.133, 18.681], [7.256, 8.82, 20.003], [7.738, 3.95, 15.573], [2.007, 0.834, 23.231], [3.83, 2.317, 18.216], [0.206, 6.263, 19.7], [3.756, 7.233, 23.663], [3.756, 10.04, 23.603], [7.255, 10.042, 23.611], [7.258, 1.983, 23.662], [3.757, 4.79, 23.609], [10.358, 5.259, 15.231], [7.342, 3.787, 20.0], [3.833, 6.102, 19.444], [8.997, 4.837, 21.655], [1.685, 0.068, 15.104], [9.006, 7.558, 21.847], [9.006, 0.836, 23.233], [5.505, 10.085, 21.65], [3.13, 5.023, 15.187], [9.058, 8.827, 18.077], [5.659, 10.26, 19.625], [0.72, 9.014, 19.748], [2.007, 6.085, 23.236], [9.851, 6.143, 12.495], [9.02, 6.31, 17.746], [8.996, 10.086, 21.649], [10.37, 1.095, 20.134], [7.255, 4.793, 23.617], [5.506, 4.837, 21.654], [5.508, 0.835, 23.235], [5.112, 3.809, 17.835], [5.421, 4.851, 19.526], [7.323, 0.873, 19.43], [3.757, 1.981, 23.661], [0.258, 3.421, 22.135], [1.521, 4.595, 16.192], [2.113, 5.135, 19.51], [2.004, 4.832, 21.653], [9.526, 3.599, 17.748], [3.759, 8.671, 22.132], [2.008, 2.306, 21.844], [5.507, 7.558, 21.85], [2.004, 10.081, 21.648], [8.461, 5.746, 15.894], [8.996, 4.856, 19.469], [0.255, 10.04, 23.601], [0.258, 7.233, 23.661], [6.068, 9.467, 17.722], [4.671, 1.38, 19.608], [0.257, 8.67, 22.131], [2.038, 3.522, 17.987], [7.257, 3.426, 22.138], [8.949, 10.383, 19.506], [7.258, 7.234, 23.664], [3.758, 3.422, 22.135], [0.238, 3.724, 19.996], [8.721, 2.317, 16.327], [0.259, 1.982, 23.66], [9.006, 6.087, 23.238], [5.509, 2.308, 21.849], [6.998, 6.16, 19.277], [0.318, 7.613, 18.168], [5.508, 6.086, 23.239], [9.007, 2.31, 21.847], [0.256, 4.791, 23.606], [7.212, 1.09, 16.411], [7.327, 7.74, 18.167], [3.625, 3.642, 20.017], [2.007, 7.555, 21.846], [3.659, 9.261, 19.885], [7.256, 8.675, 22.135], [10.264, 7.592, 13.942], [5.906, 9.76, 15.186], [2.113, 8.866, 17.787], [10.151, 9.94, 11.228], [2.297, 8.761, 15.737], [1.854, 7.557, 13.968], [9.903, 1.639, 14.767], [1.574, 2.709, 15.451], [4.527, 8.184, 12.999], [1.6, 6.051, 17.603], [6.23, 7.986, 14.401], [9.995, 3.968, 13.191], [3.482, 6.454, 13.844], [2.144, 0.809, 18.737], [9.712, 0.978, 17.601], [9.42, 9.908, 15.776], [5.418, 4.419, 15.704], [8.298, 7.258, 14.562]]}, "structure_after_r2SCAN": {"cell_angstrom": [10.5, 10.5, 29.0], "elements": "O Si O O O O O O O O O O O Si Si Si O O Si Si O O O O Si Si O Si Si O Si O Si O O O O Si O Si Si O O O Si O O O O O Si O O O O O O O Si O Si O Si O O Si Si Si Si O O O Hf O O Hf Hf O O O O O O O O O O O O Hf O O O Hf O Hf O O O O O O Hf O Hf O O Hf Hf Hf O O Hf O O O Hf Hf O O O O Hf O Hf Hf O Hf O Hf O Hf O O Hf Hf O O O Hf O O O Hf Zr O O Na Zr O O O O O Zr Na Zr O O Na Na O", "tags": "011001110001000011001101111100011001001110000010100101100001111000110011111211222221112122211112112122211122112122221122112121221122211222111212111111111111111111", "positions_angstrom": [[9.02, 7.674, 6.218], [9.939, 6.411, 10.922], [3.418, 7.985, 10.65], [6.569, 7.898, 8.828], [5.704, 0.952, 7.869], [0.44, 8.231, 15.878], [3.827, 5.305, 12.104], [2.421, 1.416, 10.296], [7.184, 9.766, 6.28], [5.627, 4.313, 5.652], [6.888, 3.154, 7.536], [1.621, 1.824, 12.906], [9.786, 10.264, 6.177], [10.114, 6.482, 6.556], [3.222, 9.884, 6.498], [6.782, 3.162, 5.908], [0.875, 7.118, 10.671], [4.726, 1.302, 16.668], [4.653, 4.762, 6.917], [9.652, 3.538, 6.192], [5.839, 6.086, 10.615], [9.843, 4.864, 10.286], [3.261, 10.345, 8.05], [5.671, 2.572, 9.924], [2.308, 9.993, 19.085], [2.025, 7.888, 9.861], [1.576, 9.461, 9.771], [1.082, 1.621, 14.498], [9.175, 4.836, 8.814], [6.327, 1.685, 5.418], [5.993, 0.391, 6.345], [7.766, 9.855, 10.5], [4.052, 9.051, 11.698], [0.166, 2.249, 6.051], [3.303, 5.57, 6.493], [6.734, 7.069, 16.326], [5.41, 5.811, 7.883], [2.508, 6.942, 6.91], [5.261, 9.876, 11.016], [5.671, 2.419, 11.544], [7.926, 8.569, 9.528], [2.224, 7.022, 8.502], [3.272, 8.268, 6.417], [9.987, 6.098, 8.148], [8.67, 9.215, 6.708], [1.891, 0.118, 5.876], [8.823, 7.482, 10.338], [4.352, 3.371, 7.754], [6.736, 1.276, 11.989], [10.084, 5.055, 5.745], [0.534, 0.724, 6.58], [5.818, 6.058, 13.472], [1.067, 7.062, 6.198], [2.968, 10.18, 12.174], [6.137, 3.862, 12.1], [8.748, 9.251, 8.33], [8.274, 3.358, 5.336], [9.363, 3.619, 7.775], [5.638, 2.512, 8.342], [4.187, 2.068, 12.096], [6.714, 10.152, 11.723], [4.068, 7.73, 15.307], [5.428, 5.354, 12.026], [4.597, 10.316, 5.778], [0.81, 0.624, 8.209], [6.348, 6.304, 9.083], [2.794, 1.271, 11.928], [5.936, 0.302, 16.301], [2.168, 0.381, 9.099], [7.698, 5.417, 9.078], [7.073, 9.18, 12.909], [10.076, 9.336, 13.193], [0.589, 2.384, 18.469], [7.372, 9.132, 19.816], [7.841, 4.058, 15.302], [2.131, 1.133, 23.038], [3.951, 2.608, 18.065], [0.341, 6.552, 19.553], [3.88, 7.531, 23.47], [3.88, 10.338, 23.41], [7.379, 10.34, 23.418], [7.382, 2.282, 23.469], [3.881, 5.089, 23.416], [10.36, 5.481, 15.131], [7.465, 4.063, 19.796], [3.942, 6.388, 19.224], [9.121, 5.136, 21.462], [1.689, 0.199, 14.989], [9.129, 7.857, 21.654], [9.13, 1.135, 23.04], [5.629, 10.384, 21.457], [3.113, 5.041, 15.045], [9.156, 9.072, 17.896], [5.759, 10.557, 19.432], [0.824, 9.304, 19.564], [2.131, 6.383, 23.043], [9.797, 6.162, 12.471], [9.091, 6.548, 17.638], [9.12, 10.384, 21.456], [10.461, 1.382, 19.921], [7.378, 5.091, 23.424], [5.63, 5.135, 21.461], [5.632, 1.134, 23.042], [5.263, 4.066, 17.65], [5.527, 5.144, 19.338], [7.432, 1.148, 19.122], [3.88, 2.279, 23.468], [0.381, 3.72, 21.942], [1.505, 4.768, 16.088], [2.238, 5.417, 19.334], [2.128, 5.131, 21.46], [9.578, 3.837, 17.519], [3.882, 8.969, 21.939], [2.131, 2.605, 21.651], [5.631, 7.856, 21.657], [2.128, 10.38, 21.455], [8.469, 5.858, 15.848], [9.111, 5.109, 19.316], [0.378, 10.339, 23.408], [0.381, 7.531, 23.468], [6.133, 9.686, 17.536], [4.75, 1.654, 19.464], [0.381, 8.968, 21.938], [2.153, 3.788, 17.849], [7.381, 3.725, 21.945], [9.05, 10.648, 19.312], [7.382, 7.533, 23.471], [3.881, 3.72, 21.942], [0.345, 3.994, 19.784], [8.774, 2.434, 16.165], [0.382, 2.28, 23.467], [9.129, 6.386, 23.046], [5.633, 2.607, 21.656], [7.09, 6.467, 19.187], [0.402, 7.861, 18.028], [5.632, 6.384, 23.046], [9.131, 2.608, 21.654], [0.379, 5.09, 23.413], [7.328, 1.124, 16.063], [7.417, 8.001, 18.039], [3.76, 3.938, 19.826], [2.13, 7.854, 21.653], [3.772, 9.536, 19.679], [7.38, 8.974, 21.942], [10.29, 7.644, 13.872], [5.676, 9.884, 15.018], [2.213, 9.098, 17.612], [10.134, 10.027, 11.169], [2.358, 8.887, 15.586], [1.892, 7.64, 13.816], [9.925, 1.813, 14.556], [1.523, 2.808, 15.49], [4.584, 8.188, 12.906], [1.667, 6.285, 17.414], [6.2, 8.055, 14.402], [9.394, 4.022, 13.297], [3.479, 6.486, 13.748], [2.248, 1.068, 18.533], [9.828, 1.186, 17.396], [9.504, 10.068, 15.56], [5.468, 4.354, 15.418], [8.332, 7.363, 14.526]]}, "run_times": ["melt and quench of 2 cells with the learned potential PET-MAD, 64 runs (162 atoms): 2,088 to 6,656 s each on 4 vCPUs (AMD EPYC, Intel Xeon).", "r²SCAN relaxation, 127 runs (162 atoms): 109 to 982 s each on 16 vCPUs (AMD EPYC, Intel Xeon).", "HSE06 single point, 4 runs (162 atoms): 477 to 1,001 s each on 16 vCPUs (AMD EPYC, Intel Xeon)."]}